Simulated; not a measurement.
{"formula": "ZnGa2Se4", "space_group": "P-42m", "property": "point defect", "of": {"defect": "N on Se's site"}, "method": {"name": "r²SCAN supercell at one k-point, searched from several starting structures in PBEsol, corrected for its size, and set against HSE06's band edges", "program": "VASP 6.6.1, with our DFT code for the band edges and the permittivity, and pydefect 0.10.1 for the correction", "known_error": "Twenty-four acceptors' levels were 0.26 eV from measured ones on average, and mostly too deep, and localised holes were up to 0.8 eV too deep; formation energies were 0.5 eV off for Schottky and Frenkel pairs, nearly all in halides, and a like calculation of neutral oxygen vacancies was 0.8 eV off."}, "notes": ["Charges from +1 to −1 were calculated, in a supercell of 56 atoms whose images lie 11.3 Å apart. There, at one mean-value k-point, away from Γ, VASP relaxed ten defect structures with PBEsol, and then, with r²SCAN, the best at each charge that the defect held. A relaxation stops, often at its first step in the second functional, once it is predicted to gain under 4 meV more in the first or 8 meV in the second, and that gain is counted. One that runs out of steps may have up to 50 meV left. The size correction (after Kumagai and Oba) uses a static permittivity of 9.9 to 10.2 by axis.", "N₂ is taken as no richer than at 1000 K and 1 bar, and all else is at 0 K.", "Only the nearest neighbours are listed, so longer bonds may be left out.", "The remaining notes are on the crystal's structure and ground state.", "The gap in r²SCAN is typically 20 to 30% too narrow, by our tests."], "caution": "Some of these results are doubtful; see the notes after them.", "values": {"host_band_gap_eV": 2.17, "stable_charges": [0, -1], "further_charges_may_be_stable": true, "transition_levels": [{"charges": "0/-1", "above_valence_band_eV": 0.86, "below_conduction_band_eV": 1.32, "kind": "hole localised at the defect"}], "formation_energy_with_fermi_level_at_valence_band_top_eV": {"+1": 3.3, "0": 2.71, "-1": 3.57}, "formation_energy_with_fermi_level_in_mid_gap_eV": 2.48, "growth_for_these_energies": {"favours_the_defect": "most", "chemical_potentials_from_elements_at_0_K_eV": {"N": -1.03, "Se": -0.87}, "in_equilibrium_with": ["N₂ gas at 1000 K and 1 bar", "solid ZnSe from the Materials Project", "solid GaSe from the Materials Project"]}, "unpaired_electrons": {"0": 1, "-1": 0}, "capture_of_a_carrier": {"charge_before": 0, "captures": "electron", "zero_phonon_line_eV": 1.32, "relaxation_energy_eV": 0.41, "mean_phonon_energy_meV": 31, "huang_rhys_factor": 13.5, "classical_barrier_to_nonradiative_capture_eV": 0.49, "emission_peak_if_radiative_eV": 0.9, "emission_width_at_300_K_eV": 0.36}}, "structure": {"cell": {"a": 5.463, "c": 5.635}, "sites": [["Zn", "1a", 0, 0, 0], ["Ga", "2f", 0.5, 0, 0.5], ["Se", "4n", 0.2659, 0.2659, 0.2394]], "relaxed_in": "r²SCAN", "starting_structure": "a calculated one from the Alexandria database"}, "ground_state": {"method": "r²SCAN", "program": "our DFT code", "energy_above_hull_meV_per_atom": 9, "magnetic_order": "none"}, "notes_on_the_results": {"notes": ["Aligned by the mean electrostatic potential, HSE06's valence-band top lies 0.29 eV below r²SCAN's, and its conduction-band bottom 0.22 eV above r²SCAN's, whose gap is 1.67 eV with the supercell's settings. Unless it is said below, a deep level stays put while those edges move, so its depth changes by that edge's shift.", "At the level (0/−1) the hole is localised on a single N (one with 2 Ga and 1 Zn neighbours). Its energy is taken from the orbital that it empties, in the distorted cell with that orbital filled, since r²SCAN would spread it out, and moves with the valence-band top from r²SCAN to HSE06. It isn't known whether the defect can turn positive, since no starting structure put a second hole into the first one's distortion.", "At a charge of −1, it has 2 Ga at 1.89 Å and 1 Zn at 1.94 Å, where Se had 2 Ga at 2.43 Å and 1 Zn at 2.46 Å, and lies 0.4 Å off the site. At a charge of 0 the defect has the localised hole. 66% of its orbital is on one N. The N's 2 bonds to Ga, of 1.89 Å, lengthen by 0.07 Å, and its bond to Zn, of 1.94 Å, lengthens by 0.06 Å.", "At a charge of +1 it or the atoms near it can rearrange, but the best such structure that was found misses being stable by 0.59 eV where it comes nearest: it has 1 Se at 1.91 Å and 2 Ga at 1.95 Å, where Se had 2 Ga at 2.43 Å and 1 Zn at 2.46 Å (of which 1 Zn is now 3.93 Å away), and lies 1.0 Å off the site, and one Se atom has moved 1.1 Å towards the defect's site.", "At a charge of 0 the defect can capture an electron from the conduction-band bottom, which frees 1.32 eV. The atoms then move, by 1.9 amu^½ Å in mass-weighted distance, and give 0.41 eV to phonons, so the emission peaks at 0.90 eV. Of that relaxation, 0.09 eV is the correction for the cell's size, mostly for the ions' polarisation beyond it. The motion and its forces are only those within the cell. By the forces that set off that motion, the phonons' mean energy is 31 meV, and so the Huang–Rhys factor is 13. That makes the band 0.27 eV wide at half its height in the cold, and 0.36 eV at 300 K. The two states' parabolas cross 0.49 eV up, which is the classical barrier to capture without light. Any error in HSE06's gap passes into these energies. Stiff modes rule the phonons' mean energy, so the Huang–Rhys factor is a lower bound. In our tests in GaN, this method's emission peaks were 0.15 to 0.9 eV too low.", "The remaining notes are on the crystal's structure and ground state.", "The crystal lies 9 meV per atom above another structure of this formula, one from the Materials Project in space group I-4."]}, "run_times": {"this_property": ["Our DFT code, r²SCAN single point (7 atoms, 54 k-points): 7 s on 4 vCPUs (Intel Xeon).", "Our DFT code, HSE06 single point with band energies, 2 runs (7 atoms, 54 k-points, bands at 1 k-point): 20 to 42 s each on 16 vCPUs.", "Our DFT code, r²SCAN single point with band energies (7 atoms, 108 k-points, bands at 4 k-points): 8 s on 4 vCPUs (Intel Xeon).", "Our DFT code, r²SCAN DFPT Γ-point phonons, permittivity and Born charges with their ground state (7 atoms, 5×5×5 k-mesh, further k-points of its own for the field's response): 29 s on 16 vCPUs (AMD EPYC).", "pydefect, finite-size charge corrections, 16 runs: 1 to 3 s each on 4 vCPUs, summing to 35 s.", "Its runs, timed or not, include those on the perfect crystal, and any on an element, but not those behind its hull of competing phases."]}}